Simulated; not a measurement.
{"formula": "SrCa2Ni2", "space_group": "C2/c", "property": "magnetic ground state among collinear orders", "method": {"name": "r²SCAN", "program": "dft", "known_error": "On metals of V to Ni other than oxides and halides in our tests, it told rightly whether a magnet has a net moment or is an antiferromagnet in 82 of 96, made strong magnets' net moments 14% too large on average, and gave moments to 13 of 22 that have no magnetic order. Its competing phases and elements may have used any of our builds. Put on one zero, their energies agreed within 0.13 meV per atom in nine of ten, but about one magnetic run in fifty ended in another state."}, "notes": ["The moments are spins alone, and a site's is that within a sphere whose radius is about 0.4 of its atom's shortest bond.", "Moments that are too large can reverse the polarisation's sign, as they do in iron.", "In our tests r²SCAN made most magnetic metals' net moments too large, a few by over half. A weak moment can be several times too large, and even a large one may not be real."], "caution": "Some of these results are doubtful; see the notes after them.", "values": {"magnetic_order": "ferromagnetic", "kind_of_order_is_decided_in_this_method": false, "net_moment_μB_per_formula_unit": 0.63, "magnetisation_T": 0.052, "site_moments_μB": {"Ni": 0.29}, "spin_polarisation_at_fermi_level_percent": -13, "list_of_orders": [{"order": "parallel spins", "energy_meV_per_magnetic_atom": 0}, {"order": "spins opposed in all of the Ni–Ni pairs at 5.09 Å", "energy_meV_per_magnetic_atom": 2.5}, {"order": "no moments", "energy_meV_per_magnetic_atom": 3.4}]}, "structure": {"cell": {"a": 13.604, "b": 6.178, "c": 7.622, "beta": 119.25}, "sites": [["Sr", "4e", 0, 0.119, 0.25], ["Ca", "8f", 0.1997, 0.4281, 0.7947], ["Ni", "8f", 0.0354, 0.3839, 0.9228]], "relaxed_in": "r²SCAN", "starting_structure": "a calculated one from the Alexandria database"}, "ground_state": {"method": "r²SCAN", "program": "dft", "energy_above_hull_meV_per_atom": 131}, "notes_on_the_results": {"notes": ["By their coarse meshes of k-points, the list's energies can be several meV off.", "The polarisation is averaged over about 0.1 eV, and is negative since it favours the minority spin.", "The magnetic order is undecided, since the lowest states are too close to rank with confidence. One of them has opposed spins and no net moment, and the values are for another. DFT often gives a metal weak moments that the real one lacks, so this one's may not be real.", "This is the lowest state found from 12 collinear starts. The list's distances and energies, per Ni, are from rougher runs with fewer k-points, on the structure relaxed from parallel spins. With the full k-points, and relaxed only where that promised a gain, the best other state lies 0.9 meV per Ni higher."]}}